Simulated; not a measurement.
{"formula": "ZrGe2", "space_group": "Cmcm", "property": "barrier to an atom's migration", "of": {"atom": "Ge", "mechanism": "vacancy", "path": "the easiest"}, "method": {"name": "r²SCAN in a supercell, on paths from nudged elastic bands in the learned potential PET-MAD", "program": "The DFT code, with UPET 0.3.1 and ASE 3.30 for the paths", "known_error": "For vacancies in eight pure metals in our tests, plain r²SCAN missed measured barriers by 0.12 eV on average."}, "notes": ["The barrier is the least energy, above the lowest form of one isolated vacancy, at which the hops that were found join into an endless path. The energy to make the vacancy, its binding to other defects, and zero-point motion are left out.", "The supercell has 54 atoms and repeats every 9.5 Å, with the crystal's lattice held. The vacancy is neutral, since the crystal is a metal.", "The potential's own figures, the neighbours at the saddle and the size corrections come from structures that the learned potential PET-MAD relaxed and DFT didn't. The potential was trained on r²SCAN.", "Each energy has its own size correction, for the strain between the defect and its periodic copies, which the potential finds in a cell of 324 atoms.", "An element's sites are numbered in the order in which the structure lists them.", "The search follows a limited number of forms and hops, and can miss a lower path.", "Fixed settings of the search for hops, unless a run says otherwise: BFGS relaxes the defect's forms to 0.015 eV/Å or for 150 steps, whichever comes first. Each hop is first relaxed halfway along, in up to 5 of the roomiest ways past the atoms in between. Only hops that may bear on a barrier, and a few more, get a band, by one of those ways. Another way gets one only if its middle lies below that band's top, so a lower way can be missed. A band starts with 5 to 9 images between its ends, and has springs of 1 eV/Å² and the improved tangent. FIRE moves it to 0.3 eV/Å or for 25 steps, and then, with its top image climbing and looser limits for the others, to 0.04 eV/Å or for 80 steps. A band that passes a resting place is split there. A top image that hasn't settled is then moved on its own, by BFGS. A hop is given up if its ends relax to other places, if over 0.12 eV/Å is left on its top image, or if an atom jumps over 2.2 Å between images. In a larger cell BFGS relaxes each form and saddle to 0.01 eV/Å or for 110 steps, with a saddle kept from moving along its band. Any band still running 120 minutes into the search is stopped, and so is any relaxation at 180 minutes.", "Fixed settings of DFT's correction of a hop: it takes up to 10 quasi-Newton steps, which start from the potential's force constants and move no atom over 0.2 Å. They end once the next is predicted to change the energy by under 0.02 eV, or 0.06 after the last that is allowed, and that change is added. A saddle whose first forces reach 0.15 eV/Å (rms) is also tested by a step off it, if any step is left."], "values": {"barrier_eV": 0.17, "path_crosses_the_crystal": "along c", "hops_calculated_in_DFT": [{"between": "Ge1 and Ge1", "length_Å": 2.57, "direction": "in the bc plane", "saddle_above_the_lowest_form_eV": 0.17}], "neighbours_of_the_moving_atom": {"at_the_limiting_saddle": "4 Zr at 2.73 Å and 2 Ge at 2.77 to 2.81 Å", "nearest_other_atom_there": "Zr at 3.75 Å", "nearest_Zr_there_had_they_not_moved": "2.67 Å", "nearest_Zr_when_it_is_on_its_lattice_site": "6 at 2.78 to 3.14 Å"}, "size_correction_in_the_barrier_eV": 0.01, "by_the_learned_potential_alone": {"barrier_eV": 0.28, "energies_along_the_limiting_hop_without_size_correction_eV": [0.0, 0.06, 0.21, 0.27, 0.18, 0.05, 0.0], "limiting_hop_bows_by_Å": 0.0}}, "structure": {"cell": {"a": 3.815, "b": 15.235, "c": 3.77}, "sites": [["Zr", "4c", 0, 0.1062, 0.25], ["Ge", "4c", 0, 0.4425, 0.25], ["Ge", "4c", 0, 0.7496, 0.25]], "relaxed_in": "r²SCAN", "starting_structure": "a measured one from the Crystallography Open Database"}, "ground_state": {"method": "r²SCAN", "program": "dft", "energy_above_hull_meV_per_atom": 0, "magnetic_order": "none"}, "notes_on_the_results": {"notes": ["As the potential relaxes it, without DFT, the vacancy is lowest at Ge1. It is 0.39 eV higher at Ge2.", "For the saddle, DFT's energy is that of a structure which the potential relaxed and DFT didn't, since DFT's forces on it were already small. Only hops between Ge's own sites were tried, though in an alloy a path through another element's may be lower.", "On the potential's vacancy and saddle, r²SCAN found forces of 0.07 eV/Å (rms). Relaxing the vacancy in r²SCAN moved atoms by up to 0.07 Å. That took 1 step for the vacancy.", "Of 10 candidate hops, the potential has a finished band for 4. With no correction for the cell's size, it has the limiting hop's top at 0.27 eV. The lowest hops that this calculation left to the potential are one from Ge2 to Ge2, of 2.68 Å along ⟨101⟩, with its top at 0.93 eV; one from Ge1 to Ge2, of 3.48 Å in the bc plane, at 1.65 eV; one from Ge1 to Ge2, of 3.50 Å in the ab plane, at 1.67 eV. Those with no finished band include one from Ge2 to Ge2, of 3.77 Å along c, whose roughly relaxed middle lies at 2.77 eV.", "By the potential alone, on structures that it relaxed and with its size corrections, joining hops into one network in the ac plane takes 0.62 eV more than its own easiest path.", "No barrier is given for all three directions, since the lowest path that was found between Ge's own sites needs a hop of 3.50 Å, while Zr's lie 2.78 Å from them, so that a cycle of jumps through those, which isn't tried, may be lower.", "In the supercell the potential has 0.27 eV for the saddle that limits its own easiest path, and on the same structures, with no atom moved, a second potential, PET-OMat, has 0.25 eV."]}, "run_times": {"this_property": ["The learned potential PET-MAD, relaxations and nudged elastic bands for a vacancy's hops, then single points of the smaller cell in PET-OMat (53 atoms, at least 4 paths, minima and saddles relaxed again with 323 atoms): 3.0 min on 16 vCPUs (AMD EPYC).", "The learned potential PET-MAD, finite-difference Hessian to precondition DFT's steps, 2 runs (53 atoms): 44 s each on 4 vCPUs (AMD EPYC).", "r²SCAN single point, 3 runs (53 atoms, 60 k-points): 65 to 87 s each on 16 vCPUs (AMD EPYC), summing to 3.8 min.", "Together these used 1.9 vCPU-hours."]}}